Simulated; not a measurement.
{"material": "P6₃/mmc Cr₂AlC(0001) on P6₃/mmc Zr₂InN(0001)", "family": "joints between two conductors", "design": {"substrate": "Zr2InN", "film": "Cr2AlC", "fit": 1}, "method": "One abrupt interface between two stoichiometric slabs in vacuum, at 0 K, with the film strained to the substrate. Indices are on the axes of each space group's standard setting. Each crystal was relaxed beforehand in r²SCAN+rVV10 in VASP. The learned potential PET-MAD ranked its faces and endings, and with D3 chose the arrangement, and but for magnetic metals and some other magnets set the film's thinning and inner displacements and each slab's far face, which DFT holds as they are. r²SCAN+rVV10 in our DFT code (PAW, 480 eV, dipole correction) relaxed up to 6 Å on each side of the interface, and the same atoms of each slab alone, for up to three pairs of endings. The values are those of the pair with the highest work of separation less the cost of its two cuts, which is the potential's less what the bare slabs gain in DFT.", "check_against_measurements": {"summary": "The works were compared with published values for 30 pairs. The 6 pairs of solid elements, whose values rest on estimated surface energies, were 0.27 J/m² off (root mean square), but the 24 of a metal on a carbide, nitride or boride, mostly measured as liquid drops and then raised by 28% (the median by which the solid metals' calculated surface energies exceed their liquids' measured surface tensions), were 1.3 J/m² too high on average, and their differences hardly beat predicting none (1.15 against 1.26 J/m²). The work functions of 41 faces, nearly all of elements, were 0.31 eV off, and 0.11 eV too low on average. Works between other compounds, and the distance, are unchecked. About a fifth of the library was added after this comparison: most of its magnets, ordered alloys and semimetals, every crystal of over 24 atoms, and those with Pr, Nd or a noble gas.", "properties": {"work of separation": {"bar": "missed, with an error in a change of 1.18 J/m², against a bar of 0.45 and 1.44 for predicting no change", "least_change_taken_as_resolved": "1.45 J/m²"}, "contact potential": {"bar": "missed, with an error in a change of 0.41 eV, against a bar of 0.30 and 0.82 for predicting no change", "least_change_taken_as_resolved": "0.45 eV"}}}, "warnings": ["Cr₂AlC is taken to have no magnetic order, and so has no spin here, whether or not r²SCAN would give it a moment.", "Nothing tests how far the two crystals would react in time, or whether this interface could be grown. Other faces, endings or oxygen contents can give very different values."], "substrate": {"formula": "Zr2InN", "space_group": "P6_3/mmc", "lattice_lengths_A": [3.285, 3.285, 14.876], "face": "(0001)", "cells_in_the_ending": 1, "outer_planes_before_relaxing": "Zr, N at 1.3 Å, Zr at 2.5 Å", "on_the_relaxed_bare_face": "each element's outermost atom lies at a depth of 0.0 Å for Zr, 1.2 Å for N and 4.9 Å for In", "bare_work_function_eV": 4.58}, "film": {"formula": "Cr2AlC", "space_group": "P6_3/mmc", "lattice_lengths_A": [2.824, 2.824, 12.603], "face": "(0001)", "cells_in_the_ending": 1, "outer_planes_before_relaxing": "Cr, C at 1.1 Å, Cr at 2.1 Å", "on_the_relaxed_bare_face": "each element's outermost atom lies at a depth of 0.0 Å for Cr, 1.0 Å for C and 4.2 Å for Al", "note": "The lattice lengths are the unstrained crystal's, and the bare levels the strained film's.", "bare_work_function_eV": 4.7}, "fit": "4 cells of Cr₂AlC(0001) on 3 of Zr₂InN(0001), with [2-1-10] along [1-100], in 28.0 Å² and 56 atoms; the film is strained by +0.7% and +0.7% in the plane and −0.7% along its normal", "values": {"work_of_separation_J_per_m2": 4.91, "shortest_distance_across_A": 2.65, "contact_potential_eV": 0.12}, "standard_errors": {}, "definitions": {"work_of_separation_J_per_m2": "The energy to part the interface into two relaxed slabs, with the film still strained.", "shortest_distance_across_A": "The shortest distance between an atom of the substrate and one of the film.", "contact_potential_eV": "The film's work function less the substrate's, on the bare faces that join."}, "search": ["the learned potential PET-MAD, with D3's dispersion, relaxed 32 placings of 4 pairs of endings, and has a work of separation of 4.80 J/m² for this one", "Zr₂InN ends, before relaxing and in one cell of its face, in Zr, N at 1.3 Å, Zr at 2.5 Å", "Cr₂AlC ends, before relaxing and in one cell of its face, in Cr, C at 1.1 Å, Cr at 2.1 Å"], "other_endings": ["in the same DFT with Cr₂AlC ending in Al, Cr at 2.1 Å, which ranks 0.88 J/m² behind: contact potential −0.08 eV and work of separation 3.96 J/m², with a bare work function of 4.50 eV for Cr₂AlC and Al–Zr nearest across (its joined cell's furthest atom, of Al, moved 0.17 Å)", "in the same DFT with Zr₂InN ending in In, Zr at 2.5 Å, which ranks 1.37 J/m² behind: contact potential +0.66 eV and work of separation 3.56 J/m², with a bare work function of 4.04 eV for Zr₂InN and Cr–In nearest across (its joined cell's furthest atom, of In, moved 0.14 Å)"], "bonding": "shortest distance across 2.65 Å (Cr–Zr, the film's atom first); contacts within 1.17 times their covalent radii and 0.7 Å of both atoms' shortest: Cr–Zr 21.4 per nm² at 2.65–3.08 Å", "structure": {"cell_A": [[0.0, 5.69, 0.0], [-4.928, -2.845, 0.0], [0.0, 0.0, 40.32]], "symbols": "In Zr N Zr In Zr N Zr In Zr N Zr In Zr N Zr In Zr N Zr In Zr N Zr Al Cr C Cr Al Cr C Cr Al Cr C Cr Al Cr C Cr Al Cr C Cr Al Cr C Cr Al Cr C Cr Al Cr C Cr", "substrate_atoms": 24, "positions_from_the_learned_potential_A": [[-3.29, 1.89, 7.41], [-1.65, 0.95, 9.91], [-3.29, -0.0, 11.13], [-3.29, 1.9, 12.4], [-1.64, 0.95, 14.87], [-3.28, 1.9, 17.32], [-3.28, -0.01, 18.48], [-1.68, 0.9, 19.82], [-0.0, 1.89, 7.41], [-3.29, -1.9, 9.91], [-0.0, 5.69, 11.13], [-0.0, 1.9, 12.4], [-3.29, -1.9, 14.87], [-0.0, 1.88, 17.32], [-4.92, 2.84, 18.57], [-3.27, -1.86, 19.83], [-1.65, 4.73, 7.41], [-0.0, 3.79, 9.91], [-1.64, 2.84, 11.13], [-1.64, 4.74, 12.4], [-0.0, 3.79, 14.87], [-1.63, 4.73, 17.31], [-1.64, 2.83, 18.57], [-4.89, 0.93, 19.83], [-1.73, 0.0, 32.91], [-0.91, 4.27, 30.74], [-2.56, -1.42, 29.69], [-1.73, 0.0, 28.62], [-0.91, 4.27, 26.52], [-1.73, -0.0, 24.42], [-2.59, -1.43, 23.35], [-0.98, 4.31, 22.28], [-1.73, 2.85, 32.91], [-0.91, 1.43, 30.74], [-2.56, 1.43, 29.69], [-1.73, 2.85, 28.62], [-0.91, 1.43, 26.52], [-1.73, 2.86, 24.42], [-2.52, 1.41, 23.35], [-0.85, 1.47, 22.3], [-4.2, -1.42, 32.91], [-3.38, 2.85, 30.74], [-0.09, 0.0, 29.69], [-4.2, -1.42, 28.62], [-3.37, 2.85, 26.52], [-4.21, -1.41, 24.42], [-0.1, 0.01, 23.33], [-3.38, 2.78, 22.29], [-4.2, 1.43, 32.91], [-3.38, 0.0, 30.74], [-0.09, 2.85, 29.69], [-4.2, 1.43, 28.62], [-3.38, 0.01, 26.52], [-4.19, 1.44, 24.42], [-0.08, 2.9, 23.34], [-3.37, 0.01, 22.26]], "relaxed_positions_A": [[-3.29, 1.89, 7.41], [-1.65, 0.95, 9.91], [-3.29, -0.0, 11.13], [-3.29, 1.9, 12.4], [-1.64, 0.95, 14.87], [-3.29, 1.91, 17.34], [-3.3, 0.0, 18.51], [-1.69, 0.92, 19.85], [-0.0, 1.89, 7.41], [-3.29, -1.9, 9.91], [-0.0, 5.69, 11.13], [0.0, 1.9, 12.4], [-3.29, -1.9, 14.87], [-0.02, 1.89, 17.34], [-4.94, 2.85, 18.58], [-3.3, -1.85, 19.85], [-1.65, 4.73, 7.41], [-0.0, 3.79, 9.91], [-1.64, 2.84, 11.13], [-1.64, 4.74, 12.4], [0.0, 3.79, 14.87], [-1.64, 4.73, 17.34], [-1.65, 2.84, 18.6], [-4.9, 0.94, 19.85], [-1.71, 0.0, 32.83], [-0.89, 4.27, 30.66], [-2.53, -1.42, 29.61], [-1.71, 0.0, 28.54], [-0.88, 4.27, 26.47], [-1.7, 0.0, 24.39], [-2.57, -1.44, 23.33], [-0.97, 4.31, 22.27], [-1.71, 2.85, 32.83], [-0.89, 1.42, 30.66], [-2.53, 1.42, 29.61], [-1.71, 2.85, 28.54], [-0.89, 1.42, 26.47], [-1.71, 2.85, 24.39], [-2.49, 1.4, 23.33], [-0.8, 1.48, 22.28], [-4.17, -1.42, 32.83], [-3.35, 2.85, 30.66], [-0.07, 0.0, 29.61], [-4.17, -1.42, 28.54], [-3.35, 2.85, 26.47], [-4.17, -1.43, 24.39], [-0.06, 0.0, 23.29], [-3.34, 2.75, 22.28], [-4.17, 1.42, 32.83], [-3.35, 0.0, 30.66], [-0.07, 2.85, 29.61], [-4.17, 1.42, 28.54], [-3.35, 0.0, 26.47], [-4.17, 1.43, 24.39], [-0.06, 2.89, 23.33], [-3.35, -0.0, 22.28]], "largest_force_eV_per_A": 0.018}, "run_times": ["structure search with the learned potential PET-MAD and D3 (56 atoms): 102 s on 16 vCPUs (AMD EPYC).", "r²SCAN+rVV10 relaxation of a slab in our DFT code, 7 runs (24 to 56 atoms): 39 to 210 s each on 16 vCPUs (Intel Xeon).", "r²SCAN+rVV10 single point of a slab in our DFT code, 7 runs (24 to 56 atoms): 49 to 276 s each on 16 vCPUs (Intel Xeon)."]}